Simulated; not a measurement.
{"material": "amorphous SiO₂/largely crystalline HfO₂ with an oxide layer of 75% Dy and 25% Sm", "family": "dipole layers between amorphous silica and largely crystalline hafnia", "design": {"dopant": "Dy", "codopant": "Sm", "share": 25}, "added_cations_1e14_per_cm2": {"Dy": 5.44, "Sm": 1.81}, "method": "Learned potentials made this structure. NEP89 quenched the two films, and PET-MAD relaxed them, and then, with every mass set to 25 u, melted the middle of the stack at 5000 K, held it at 3200 K for 4.5 ps, cooled it to 1400 K in 9 ps and then to 100 K, and relaxed it. r²SCAN in our DFT code at 500 eV (PAW, Γ point, dipole correction) then relaxed it for up to 12 steps, towards 0.12 eV/Å. Atoms tagged 0 stayed where the potentials put them, and those tagged 2 moved as one body. The undoped stacks' and crystalline oxides' values were calculated beforehand in our DFT code, with the same PAW files. A threshold shift is the vacuum step of a blank, which is the same stack with a layer of HfO₂, less this stack's. The learned potential is poor for open 4f shells, so it melted Y in place of Dy, and only the DFT relaxation tells the two apart. There Dy is trivalent, with its 4f electrons held in the core, so their levels are left out of the gap. The learned potential is poor for open 4f shells, so it melted Y in place of Sm, and only the DFT relaxation tells the two apart. There Sm is trivalent, with its 4f electrons held in the core, so their levels are left out of the gap.", "check_against_measurements": "This method missed its check: for six elements, differences between mean shifts were 0.32 V off, where 0.25 was allowed and predicting no change gives 0.44. That supports a large change's direction, and not its size. The other quantities are unchecked. Measured with Dy alone, in other stacks: about −0.25 V from a 1 nm cap, of which an unknown share reached the interface (Van Elshocht et al., Journal of Vacuum Science and Technology B 27, 209, 2009). No measured shift was compared for Sm.", "limits": "There is no silicon channel, gate metal or fixed charge, and the layer was put at the interface by hand. The potentials have no explicit long-range electrostatics. PET-MAD's energies favour large dipoles more than r²SCAN's do, so it probably exaggerates differences between layers. The slab's free faces can set its gap. The melt's height is fixed by an assumed volume for each oxide, which the added thickness mostly repeats.", "note": "This is one small glass. Its step scatters from glass to glass by 0.6 to 1.2 V, depending on the layer, so only the mean of many is a prediction. A state's shares are as our DFT code divides it among the atoms, and another division would give other shares.", "caution": "Some of these results are doubtful; see the notes after them.", "zero_of_the_shifts": "The blank only adds HfO₂ to HfO₂, which should shift nothing, yet its vacuum step lies 0.26 ± 0.05 V from that of the stack with no layer, for an unknown cause. So the zero of these shifts is unsure by about that much, and those from the blank were mostly more negative than the measured ones.", "threshold_shift_of_all_cells_V": {"mean": -0.396, "standard_error": 0.062, "cells": 128, "mean_from_the_stack_with_no_layer": -0.131}, "r2SCAN": {"vacuum_step_hafnia_less_silica_eV": -0.227, "slab_gap_eV": 4.145, "highest_filled_state_shares": {"O": 0.93, "Si": 0.0, "Hf": 0.05, "Dy": 0.01, "Sm": 0.0}, "lowest_empty_state_shares": {"O": 0.68, "Si": 0.21, "Hf": 0.02, "Dy": 0.06, "Sm": 0.03}, "threshold_shift_V": -1.595, "largest_force_left_eV_per_angstrom": 0.114, "dopants": {"Dy": {"effective_coordination_number": 5.14, "oxygen_bond_angstrom": 2.255, "share_of_its_oxygens_on_Si": 0.23, "share_of_its_oxygens_on_Hf": 0.68}, "Sm": {"effective_coordination_number": 4.75, "oxygen_bond_angstrom": 2.308, "share_of_its_oxygens_on_Si": 0.4, "share_of_its_oxygens_on_Hf": 0.4}}, "Si_O_Si_bridges": 45, "oxygens_on_one_Si": 6, "O_O_bonds": 0}, "structure_from_the_learned_potentials": {"cell_angstrom": [10.5, 10.5, 29.0], "elements": "O O Si O O O O O O Si Si Si Si O O Si O Si O O O Si Si O O Si O O Si O O O O Si O Si Si O O Si O O O O O O O O Si O O O Si O O O O Si Si Si Si O Si Si O O O O O Si O O Hf O O Hf O Hf Hf O O O Hf Hf O O Hf O Hf O Hf O O O Hf O Hf O O O O O Hf O O O O O O O O O O O O O O O O Hf O O Hf Hf O O O Hf O O Hf Hf O O O Hf O O Hf Hf O Hf Hf Hf O Dy Dy Sm Dy O Dy O Sm Dy Dy O O O O O O O O O", "tags": "11001001010010001110111011101010100111100110100101100101011000010011101021212121212121112222221211111221222211121111211111121122221122221221212211111111111111111111", "positions_angstrom": [[10.493, 3.184, 12.563], [4.318, 8.477, 9.735], [0.344, 5.976, 6.05], [9.718, 9.804, 5.239], [3.968, 2.794, 10.05], [4.152, 6.838, 7.737], [7.251, 0.693, 5.123], [9.079, 4.876, 11.239], [0.529, 8.757, 7.358], [6.618, 10.354, 11.23], [0.458, 9.596, 8.73], [3.5, 6.407, 6.31], [5.146, 5.718, 11.616], [6.832, 5.11, 6.6], [0.654, 3.058, 7.782], [5.507, 4.121, 6.469], [6.76, 10.358, 9.622], [9.207, 8.991, 11.009], [7.895, 5.7, 9.005], [6.113, 8.684, 7.743], [1.72, 1.884, 10.272], [5.11, 3.778, 9.563], [8.095, 6.007, 10.597], [4.323, 5.068, 5.854], [0.045, 9.412, 11.911], [1.419, 8.559, 11.446], [2.066, 4.377, 11.281], [5.189, 3.599, 7.977], [0.656, 2.101, 9.076], [5.562, 2.706, 5.597], [6.728, 6.085, 11.479], [8.28, 10.356, 7.327], [6.106, 1.243, 11.842], [6.818, 10.139, 8.01], [4.544, 0.043, 5.207], [3.832, 3.514, 13.571], [2.702, 2.944, 11.059], [5.534, 9.333, 11.845], [9.505, 9.459, 9.5], [5.759, 1.071, 5.76], [3.595, 9.379, 7.358], [4.384, 7.104, 12.082], [6.499, 3.382, 10.343], [9.48, 6.137, 6.98], [3.28, 2.408, 12.5], [8.721, 3.647, 7.331], [3.735, 7.748, 5.348], [1.451, 8.868, 9.819], [0.486, 8.895, 5.724], [9.927, 2.813, 9.822], [8.83, 7.426, 10.933], [1.92, 6.02, 6.528], [4.563, 8.34, 8.162], [8.447, 2.144, 11.589], [1.916, 9.595, 5.279], [4.748, 5.275, 10.109], [0.292, 7.362, 5.154], [4.252, 8.541, 11.316], [6.905, 2.642, 11.737], [8.717, 0.44, 5.855], [3.476, 9.358, 5.729], [0.119, 4.393, 5.572], [10.071, 3.192, 6.566], [9.551, 3.318, 11.284], [9.642, 1.796, 5.854], [0.574, 0.648, 8.354], [2.886, 9.173, 11.935], [2.623, 4.255, 14.343], [6.92, 3.564, 13.018], [8.234, 5.179, 7.468], [8.077, 9.865, 11.789], [5.866, 0.78, 7.356], [6.6, 5.857, 22.35], [6.513, 1.532, 16.432], [4.851, 6.971, 22.059], [8.281, 9.405, 19.728], [6.599, 4.484, 23.822], [4.718, 4.504, 19.77], [1.353, 3.194, 23.45], [8.268, 0.144, 18.097], [3.102, 4.484, 23.821], [9.874, 8.337, 19.391], [8.352, 8.444, 23.446], [3.08, 1.736, 18.728], [1.354, 9.699, 21.863], [10.039, 0.296, 20.187], [8.556, 4.574, 19.739], [10.098, 3.214, 20.054], [3.1, 5.857, 22.348], [3.101, 9.734, 23.822], [10.101, 0.611, 22.346], [10.101, 4.487, 23.823], [3.101, 2.043, 23.877], [6.601, 7.293, 23.875], [1.192, 9.226, 19.468], [1.353, 4.448, 21.866], [6.885, 3.014, 14.947], [10.21, 5.684, 20.267], [8.072, 2.792, 18.738], [6.528, 8.431, 19.298], [3.233, 8.349, 19.408], [8.349, 4.449, 21.867], [8.352, 3.193, 23.45], [1.312, 2.815, 18.424], [10.101, 2.045, 23.874], [3.1, 7.293, 23.872], [4.851, 1.722, 22.06], [10.101, 7.296, 23.874], [8.17, 1.469, 14.466], [1.577, 5.327, 17.855], [2.828, 9.868, 15.284], [8.35, 9.698, 21.862], [2.841, 1.838, 16.677], [8.21, 7.88, 16.444], [10.081, 9.981, 15.11], [3.143, 0.348, 20.218], [8.351, 6.973, 22.058], [3.025, 5.738, 20.158], [6.631, 5.239, 20.192], [6.578, 1.53, 18.435], [5.743, 9.519, 15.131], [5.041, 2.8, 18.684], [1.146, 0.347, 16.001], [6.601, 0.608, 22.349], [6.555, 0.426, 20.204], [3.06, 3.232, 20.087], [10.1, 9.737, 23.816], [1.352, 8.444, 23.446], [4.851, 9.695, 21.865], [1.353, 1.725, 22.059], [10.0, 1.728, 18.677], [1.328, 4.382, 19.758], [4.852, 4.446, 21.864], [6.602, 2.043, 23.876], [6.602, 9.734, 23.821], [4.852, 8.441, 23.448], [10.232, 1.887, 16.711], [8.351, 1.724, 22.058], [3.101, 0.608, 22.35], [3.01, 6.792, 18.03], [1.351, 6.973, 22.057], [4.848, 9.507, 19.735], [10.1, 5.859, 22.35], [4.852, 3.192, 23.448], [1.118, 1.705, 14.585], [1.244, 3.548, 16.122], [9.942, 1.07, 13.416], [6.741, 6.365, 17.205], [4.095, 8.301, 14.6], [4.656, 4.697, 12.753], [10.12, 6.776, 16.931], [8.621, 5.62, 18.051], [0.996, 5.172, 13.055], [7.932, 10.035, 15.856], [4.505, 0.774, 15.782], [1.268, 0.251, 18.195], [1.267, 7.119, 12.072], [6.957, 4.683, 15.886], [4.85, 2.704, 14.573], [4.798, 5.723, 18.223], [1.336, 8.034, 17.746], [3.939, 7.191, 16.321], [4.756, 0.242, 18.112], [0.231, 5.367, 15.255]]}, "structure_after_r2SCAN": {"cell_angstrom": [10.5, 10.5, 29.0], "elements": "O O Si O O O O O O Si Si Si Si O O Si O Si O O O Si Si O O Si O O Si O O O O Si O Si Si O O Si O O O O O O O O Si O O O Si O O O O Si Si Si Si O Si Si O O O O O Si O O Hf O O Hf O Hf Hf O O O Hf Hf O O Hf O Hf O Hf O O O Hf O Hf O O O O O Hf O O O O O O O O O O O O O O O O Hf O O Hf Hf O O O Hf O O Hf Hf O O O Hf O O Hf Hf O Hf Hf Hf O Dy Dy Sm Dy O Dy O Sm Dy Dy O O O O O O O O O", "tags": "11001001010010001110111011101010100111100110100101100101011000010011101021212121212121112222221211111221222211121111211111121122221122221221212211111111111111111111", "positions_angstrom": [[10.45, 3.08, 12.533], [4.322, 8.444, 9.731], [0.344, 5.976, 6.05], [9.718, 9.804, 5.239], [3.925, 2.733, 9.99], [4.152, 6.838, 7.737], [7.251, 0.693, 5.123], [9.049, 4.822, 11.252], [0.529, 8.757, 7.358], [6.638, 10.287, 11.224], [0.458, 9.596, 8.73], [3.5, 6.407, 6.31], [5.126, 5.654, 11.622], [6.832, 5.11, 6.6], [0.654, 3.058, 7.782], [5.507, 4.121, 6.469], [6.781, 10.336, 9.618], [9.225, 8.932, 10.997], [7.894, 5.674, 9.007], [6.113, 8.684, 7.743], [1.678, 1.831, 10.281], [5.076, 3.73, 9.559], [8.081, 5.96, 10.606], [4.323, 5.068, 5.854], [0.068, 9.377, 11.871], [1.457, 8.556, 11.402], [2.058, 4.32, 11.239], [5.189, 3.599, 7.977], [0.642, 2.095, 9.074], [5.562, 2.706, 5.597], [6.707, 6.03, 11.469], [8.28, 10.356, 7.327], [6.077, 1.161, 11.824], [6.818, 10.139, 8.01], [4.544, 0.043, 5.207], [3.812, 3.432, 13.556], [2.685, 2.887, 11.034], [5.592, 9.22, 11.815], [9.51, 9.414, 9.49], [5.759, 1.071, 5.76], [3.595, 9.379, 7.358], [4.365, 7.047, 12.074], [6.461, 3.306, 10.311], [9.48, 6.137, 6.98], [3.287, 2.345, 12.454], [8.721, 3.647, 7.331], [3.735, 7.748, 5.348], [1.488, 8.898, 9.787], [0.486, 8.895, 5.724], [9.912, 2.822, 9.791], [8.824, 7.376, 10.928], [1.92, 6.02, 6.528], [4.563, 8.34, 8.162], [8.413, 2.061, 11.497], [1.916, 9.595, 5.279], [4.718, 5.219, 10.116], [0.292, 7.362, 5.154], [4.269, 8.49, 11.311], [6.881, 2.556, 11.692], [8.717, 0.44, 5.855], [3.476, 9.358, 5.729], [0.119, 4.393, 5.572], [10.071, 3.192, 6.566], [9.508, 3.255, 11.268], [9.642, 1.796, 5.854], [0.574, 0.648, 8.354], [2.917, 9.164, 11.906], [2.596, 4.146, 14.331], [6.898, 3.479, 12.966], [8.234, 5.179, 7.468], [8.103, 9.814, 11.778], [5.866, 0.78, 7.356], [6.525, 5.588, 22.177], [6.487, 1.32, 16.292], [4.776, 6.702, 21.886], [8.235, 9.151, 19.554], [6.524, 4.215, 23.649], [4.646, 4.231, 19.606], [1.278, 2.924, 23.277], [8.222, -0.072, 17.951], [3.027, 4.215, 23.648], [9.829, 8.094, 19.21], [8.276, 8.175, 23.273], [3.016, 1.497, 18.578], [1.279, 9.43, 21.69], [9.975, 0.038, 20.017], [8.472, 4.333, 19.572], [10.024, 2.963, 19.88], [3.025, 5.588, 22.174], [3.026, 9.465, 23.649], [10.026, 0.342, 22.173], [10.026, 4.218, 23.65], [3.026, 1.774, 23.704], [6.526, 7.024, 23.702], [1.156, 9.016, 19.325], [1.278, 4.179, 21.693], [6.868, 2.855, 14.881], [10.14, 5.431, 20.096], [7.99, 2.567, 18.576], [6.461, 8.181, 19.103], [3.189, 8.097, 19.3], [8.274, 4.18, 21.694], [8.276, 2.924, 23.276], [1.25, 2.582, 18.264], [10.026, 1.776, 23.701], [3.025, 7.024, 23.699], [4.776, 1.453, 21.886], [10.026, 7.027, 23.701], [8.165, 1.353, 14.345], [1.501, 5.116, 17.719], [2.812, 9.672, 15.145], [8.274, 9.429, 21.689], [2.782, 1.618, 16.531], [8.208, 7.776, 16.359], [10.066, 9.82, 14.934], [3.046, 0.08, 20.036], [8.276, 6.704, 21.885], [2.954, 5.489, 19.992], [6.546, 5.005, 20.01], [6.527, 1.284, 18.292], [5.742, 9.342, 15.006], [4.98, 2.526, 18.547], [1.13, 0.154, 15.85], [6.526, 0.339, 22.176], [6.487, 0.156, 20.036], [2.986, 2.974, 19.935], [10.025, 9.468, 23.642], [1.277, 8.174, 23.273], [4.776, 9.426, 21.692], [1.278, 1.456, 21.886], [9.933, 1.489, 18.512], [1.252, 4.14, 19.596], [4.777, 4.177, 21.691], [6.527, 1.774, 23.702], [6.527, 9.465, 23.648], [4.776, 8.172, 23.275], [10.159, 1.681, 16.548], [8.276, 1.455, 21.885], [3.026, 0.339, 22.177], [2.952, 6.556, 17.937], [1.276, 6.704, 21.884], [4.792, 9.267, 19.568], [10.025, 5.59, 22.177], [4.777, 2.923, 23.275], [1.115, 1.542, 14.46], [1.173, 3.352, 16.035], [9.928, 0.927, 13.306], [6.623, 6.278, 17.114], [4.106, 8.111, 14.539], [4.64, 4.638, 12.764], [10.052, 6.613, 16.884], [8.549, 5.434, 17.933], [0.909, 5.148, 13.044], [7.927, 9.886, 15.72], [4.477, 0.599, 15.648], [1.186, 0.028, 18.028], [1.302, 7.109, 11.986], [6.945, 4.523, 15.78], [4.828, 2.591, 14.524], [4.657, 5.38, 18.029], [1.318, 7.833, 17.614], [4.022, 7.103, 16.321], [4.695, 0.002, 17.935], [0.15, 5.202, 15.214]]}, "notes_on_the_results": {"known_limit": "Where our DFT code holds a lanthanide's 4f shell in the core, it uses pslibrary's PAW files with an added f projector. That projector was set by agreement with VASP, so a repeat in VASP isn't wholly independent. "}, "run_times": ["melt and quench of 2 cells with the learned potential PET-MAD, 64 runs (164 atoms): 2,102 to 5,793 s each on 4 vCPUs (AMD EPYC, Intel Xeon).", "r²SCAN relaxation in our DFT code, 128 runs (164 atoms): 162 to 1,256 s each on 16 vCPUs (AMD EPYC, Intel Xeon).", "HSE06 single point in our DFT code, 4 runs (164 atoms): 432 to 1,277 s each on 16 vCPUs (AMD EPYC, Intel Xeon)."]}